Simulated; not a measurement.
{"formula": "Sr3Au4Ga2", "space_group": "C2/m", "property": "optical response and colour of a metal", "method": {"name": "r²SCAN", "program": "dft", "known_error": "In our tests on 21 metals, its reflectance near 633 nm missed the measured one by 4 percentage points in the median, but by 19 to 28 in copper, TiN and AuAl₂, and in an earlier test by 38 in VN."}, "notes": ["The spectrum is that of independent particles, without local fields or spin–orbit coupling. The free electrons' damping isn't calculated, but taken as 0.1 eV. The transitions between bands are smeared by 0.1 eV, and their lifetimes, which would smooth peaks and dips, are left out.", "A reflectance is a flat surface's at normal incidence, and the colour is that of its mirror reflection in daylight. They and ε are means over polarisations. The film is free-standing and has that mean ε, and the sunlight is AM1.5G. The sphere is far smaller than the wavelength, and a value for a range is a mean over photon energy.", "r²SCAN puts the filled d bands of Au too high, so any transitions from them begin too low, in a true metal by some tenths of an eV.", "The lowest plasmon is taken as the first energy at which ε₁ rises through zero with an ε₂ under 2, or under 5 if that zero is sharp. The strongest peak of energy loss can lie far higher. Over 8 eV ε₁ often grazes zero, so the plasmon can be many eV wide, and another zero could have counted. Its energy hasn't been tested against measurement."], "values": {"unscreened_plasma_energy_of_free_electrons_eV": 3.35, "least_unscreened_plasma_energy_over_polarisations_eV": 2.55, "polarisation_of_plasmon_and_onset": "in the direction in which the crystal conducts best", "lowest_plasmon_eV": 8.65, "interband_onset_eV": null, "reflectance_percent": {"450 nm": 49, "550 nm": 52, "633 nm": 58, "650 nm": 59}, "permittivity_at_633_nm": {"ε1": -5.8, "ε2": 14}, "interband_ε2": {"0.5 eV": 70, "0.75 eV": 59, "1 eV": 37, "1.25 eV": 22, "1.5 eV": 18, "2 eV": 13, "3 eV": 8.1, "5 eV": 5.4}, "plasmonic_quality_−ε1/ε2_at_633_nm": 0.43, "colour_CIELAB": {"L*": 78, "a*": 2, "b*": 4, "C*": 4}, "sunlight_absorbed_by_an_opaque_piece_percent": 39, "daylight_through_a_10_nm_film_percent": 36, "width_of_hyperbolic_range_eV": 0.0, "absorption_of_a_small_sphere_in_water_um2_per_um3": {"400 to 700 nm": 25, "700 to 1350 nm": 6.2}, "mean_interband_ε2_from_800_to_2500_nm": 39}, "structure": {"cell": {"a": 11.271, "b": 4.665, "c": 9.024, "beta": 110.83}, "sites": [["Sr", "2a", 0, 0, 0], ["Sr", "4i", 0.3663, 0, 0.309], ["Au", "4i", 0.1054, 0, 0.4161], ["Au", "4i", 0.2789, 0, 0.9236], ["Ga", "4i", 0.3366, 0, 0.667]], "relaxed_in": "r²SCAN", "starting_structure": "a calculated one from the Open Quantum Materials Database"}, "ground_state": {"method": "r²SCAN", "program": "dft", "energy_above_hull_meV_per_atom": 5, "magnetic_order": "none"}, "notes_on_the_results": {"notes": ["The free electrons' plasma energy is 3.35 eV (4.1 along b, 3.2 at 7° from c and 2.5 nearly perpendicular to the bc plane). The plasmon is given for light polarised in the direction in which the crystal conducts best. That polarisation's ε₁ first rises through zero at 4.46 eV, but with an ε₂ of 4.6 that is too damped to count as a plasmon. With such a loss a zero counts only if its width is under a fifth of its energy, and this one's width is 2.41 eV. The lowest zero that is sharp, or has little loss, is the plasmon at 8.65 eV.", "Up to 8 eV, the mean ε₂ of the transitions between bands has a local peak of 5.8 at 4.8 eV. For light polarised in the direction in which the crystal conducts best, the ε₂ of the transitions between bands is already over 1 at 0.3 eV, the lowest energy that is looked at, so no onset is given. A clear window, in which it stays under 1 just above the plasmon, is looked for only where the plasmon lies under 5 eV.", "At 633 nm, by axis, ε is −8.0 + 10i along c, −6.4 + 21i along b and −3.1 + 9.7i perpendicular to the bc plane. Depending on the polarisation, the reflectance runs from 51 to 62%, a contrast of 12 points by the unrounded values.", "Between 0.5 and 5 eV, a small sphere of it in water absorbs with its most prominent peak at 3.36 eV, where its cross-section for each volume is 70 μm² per μm³ and ε is −2.8 + 4.0i for the polarisation that absorbs most. The sphere's plasmon needs ε₁ near −3.5 and a small ε₂.", "From 4.65 eV to 5.79 eV, ε₁ is negative for one polarisation and positive for another, and that is the widest of several such stretches. But to count as hyperbolic it has to be larger in size than ε₂ in both, and no such range is 0.05 eV wide. Within that stretch it comes nearest at 5.52 eV, where ε is −1.8 + 5.5i along b and 0.61 + 4.9i at 40° from a."]}, "run_times": {"this_property": ["r²SCAN single point with independent-particle optics (9 atoms, 288 k-points, 144-point k-mesh for the optics, 144 bands, k·p interpolation between the k-points): 2.0 min on 4 vCPUs (AMD EPYC)."]}}